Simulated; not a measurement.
{"formula": "Sr2LaPt4Ga3", "space_group": "P-4m2", "property": "optical response and colour of a metal", "method": {"name": "r²SCAN", "program": "dft", "known_error": "In our tests on 21 metals, its reflectance near 633 nm missed the measured one by 4 percentage points in the median, but by 19 to 28 in copper, TiN and AuAl₂, and in an earlier test by 38 in VN."}, "notes": ["The spectrum is that of independent particles, without local fields or spin–orbit coupling. The free electrons' damping isn't calculated, but taken as 0.1 eV. The transitions between bands are smeared by 0.1 eV, and their lifetimes, which would smooth peaks and dips, are left out.", "A reflectance is a flat surface's at normal incidence, and the colour is that of its mirror reflection in daylight. They and ε are means over polarisations. The film is free-standing and has that mean ε, and the sunlight is AM1.5G. The sphere is far smaller than the wavelength, and a value for a range is a mean over photon energy.", "r²SCAN misplaces the f levels of La, so the transitions from or to them are unreliable.", "The lowest plasmon is taken as the first energy at which ε₁ rises through zero with an ε₂ under 2, or under 5 if that zero is sharp. The strongest peak of energy loss can lie far higher. Over 8 eV ε₁ often grazes zero, so the plasmon can be many eV wide, and another zero could have counted. Its energy hasn't been tested against measurement."], "structure": {"cell": {"a": 4.476, "c": 11.047}, "sites": [["Sr", "2g", 0, 0.5, 0.2791], ["La", "1a", 0, 0, 0], ["Pt", "1c", 0.5, 0.5, 0.5], ["Pt", "1d", 0, 0, 0.5], ["Pt", "2g", 0, 0.5, 0.8403], ["Ga", "1b", 0.5, 0.5, 0], ["Ga", "2g", 0, 0.5, 0.6115]], "relaxed_in": "r²SCAN", "starting_structure": "a calculated one from the Alexandria database"}, "values": {"unscreened_plasma_energy_of_free_electrons_eV": 3.36, "least_unscreened_plasma_energy_over_polarisations_eV": 2.06, "polarisation_of_plasmon_and_onset": "across c", "lowest_plasmon_eV": 12.89, "interband_onset_eV": null, "reflectance_percent": {"450 nm": 41, "550 nm": 51, "633 nm": 51, "650 nm": 50}, "permittivity_at_633_nm": {"ε1": -3.1, "ε2": 13}, "interband_ε2": {"0.5 eV": 61, "0.75 eV": 42, "1 eV": 25, "1.25 eV": 23, "1.5 eV": 23, "2 eV": 13, "3 eV": 8.8, "5 eV": 7.2}, "plasmonic_quality_−ε1/ε2_at_633_nm": 0.24, "colour_CIELAB": {"L*": 77, "a*": -3, "b*": 10, "C*": 11}, "sunlight_absorbed_by_an_opaque_piece_percent": 44, "daylight_through_a_10_nm_film_percent": 35, "width_of_hyperbolic_range_eV": 0.0, "absorption_of_a_small_sphere_in_water_um2_per_um3": {"400 to 700 nm": 22, "700 to 1350 nm": 7.7}, "mean_interband_ε2_from_800_to_2500_nm": 33}, "ground_state": {"method": "r²SCAN", "program": "dft", "energy_above_hull_meV_per_atom": 97, "magnetic_order": "none"}, "notes_on_the_results": {"notes": ["The free electrons' plasma energy is 3.36 eV (3.9 across c and 2.1 along c). The plasmon is given for light polarised across c, where the crystal conducts best. That polarisation's ε₁ first rises through zero at 1.77 eV, but with an ε₂ of 9.9 that is too damped to count as a plasmon. The lowest zero that is sharp, or has little loss, is the plasmon at 12.89 eV.", "For light polarised across c, the ε₂ of the transitions between bands is already over 1 at 0.3 eV, the lowest energy that is looked at, so no onset is given. A clear window, in which it stays under 1 just above the plasmon, is looked for only where the plasmon lies under 5 eV.", "At 633 nm, by axis, ε is 3.4 + 11i across c and −16 + 16i along c. Depending on the polarisation, it reflects 39% across c and 73% along c, a contrast of 34 points.", "The absorption of a small sphere of it in water has no strong, clear peak between 0.5 and 5 eV, but rises to 67 μm² per μm³ by 5 eV. The sphere's plasmon needs ε₁ near −3.5 and a small ε₂.", "From 0.32 eV to 1.48 eV, ε₁ is negative for one polarisation and positive for another, and that is the widest of several such stretches. But to count as hyperbolic it has to be larger in size than ε₂ in both, and no such range is 0.05 eV wide. Within that stretch it comes nearest at 0.52 eV, where ε is −49 + 73i across c and 24 + 57i along c."]}, "run_times": {"this_property": ["r²SCAN single point with independent-particle optics (10 atoms, 256 k-points, 128-point k-mesh for the optics, 180 bands, k·p interpolation between the k-points): 3.9 min on 4 vCPUs (Intel Xeon)."]}}